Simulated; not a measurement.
{"formula": "RbLiS", "space_group": "P4/nmm", "property": "large polarons", "method": {"name": "r²SCAN, by Fröhlich's model and Feynman's solution of it, from the band masses, the Born charges and the vibrations at Γ", "program": "dft", "known_error": "In our tests on six simple semiconductors and halides, the electrons' coupling lay within 20% of the value that follows from measurements in five (listed by Devreese, arXiv:cond-mat/0004497) and was half of it in CuCl (whose measured phonon we took from memory), and holes, edges of d or f bands and compounds of Pb, Bi or Po weren't tested."}, "notes": ["Masses are in electron masses, at the polar phonons' energy from each band edge, and α is the Fröhlich coupling. The model leaves out short-range forces, which can trap a carrier whatever its α.", "Here k is in the reciprocal vectors of the cell that is given.", "The remaining notes are on the crystal's structure and ground state.", "The gap in r²SCAN is typically 20 to 30% too narrow, by our tests."], "caution": "The crystal's structure or ground state is in some doubt; see the notes after the results.", "structure": {"origin_choice": 2, "cell": {"a": 4.41, "c": 7.266}, "sites": [["Rb", "2c", 0.25, 0.25, 0.3407], ["Li", "2a", 0.75, 0.25, 0], ["S", "2c", 0.25, 0.25, 0.8247]], "relaxed_in": "r²SCAN", "starting_structure": "a measured one from the Crystallography Open Database"}, "values": {"electron_frohlich_coupling": 1.92, "electron_polaron_binding_meV": 67, "electron_polaron_mass_m_e": 0.51, "hole_frohlich_coupling": 4.12, "hole_polaron_binding_meV": 146, "hole_polaron_mass_m_e": 5.1, "mean_longitudinal_polar_phonon_meV": 34}, "ground_state": {"method": "r²SCAN", "program": "dft", "energy_above_hull_meV_per_atom": 0, "magnetic_order": "none"}, "notes_on_the_results": {"notes": ["ε∞ is 3.51 and ε₀ is 7.93, and 1/ε∞ − 1/ε₀, as a mean over directions, is 0.159. The longitudinal polar modes that screen most lie between 18 and 51 meV.", "Electrons, at Γ: the conductivity mass is 0.35, and α uses ⟨√m⟩² = 0.35. Summed over the polar modes, α is 1.92, and with a mean phonon of 34 meV the length √(ħ/2mω) is 17.8 Å. The polaron is bound by 67.3 meV, and its mass is 0.51.", "Holes, at Z: the conductivity mass is 1.5, and α uses ⟨√m⟩² = 1.6, over 2 bands. Summed over the polar modes, α is 4.12, and with a mean phonon of 33 meV the length √(ħ/2mω) is 8.5 Å. The polaron is bound by 146 meV, and its mass is 5.1. With the band's anisotropy, the coupling is taken to add to the polaron's mass as α = 4.69 would in a round band. The bands' mixing, which is left out, would make the polaron heavier. By direction and band, the masses run from about 0.53 to 6.1 or more, so one mass stands for them only roughly. Another valley at a point near k = (0.25, 0, 0), 0.11 eV further from the gap, is left out.", "The remaining notes are on the crystal's structure and ground state.", "Learned potentials relaxed some other structures of this formula and put them higher, and DFT didn't calculate them, so one may still be lower."]}, "run_times": {"this_property": ["r²SCAN DFPT Γ-point phonons, permittivity and Born charges with their ground state (6 atoms, 64 k-points, further k-points of its own for the field's response): 15 s on 4 vCPUs (AMD EPYC).", "r²SCAN single point with band energies, 5 runs (6 atoms, 64 k-points): from 4 s (bands at 13 k-points) to 9 s (bands at 49 k-points) on 4 vCPUs (Intel Xeon), summing to 32 s.", "Together these used 3.1 vCPU-minutes."]}}